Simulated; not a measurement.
{"formula": "Mg3W2Al18", "space_group": "Fd-3m", "property": "surface energy and work function", "of": {"face": "(1 1 0)", "terminations": ["Mg2WAl3 (out of Mg2WAl4), with 3 Al at 1.36 Å beneath it as cut", "Al (out of Mg2WAl4), with 3 Al at 1.36 Å beneath it as cut"]}, "method": {"name": "r²SCAN on a slab", "program": "dft", "known_error": "In our r²SCAN tests, work functions were 0.2 eV too low on average and up to 0.7 (37 faces of 16 crystals), and five elements' mean surface energies within 21% of measurement; compounds' are untested."}, "notes": ["The surface stress is rough: in our test on one face of a metal, it went from 0.8 to 1.9 N/m with the mesh and the thickness.", "The cut shares one plane's atoms unevenly between the two sides, and a face that ends in a whole plane can have very different values.", "The cut breaks 26.6 Al–Al (2.69 to 2.97 Å), 17.3 Mg–Al (3.11 to 3.20 Å), 6.7 W–Al (2.59 to 2.84 Å) and 1.3 Mg–Mg (3.16 Å) bonds per nm², for the two new faces together.", "The slab's two sides differ, so its energy and stress are their means, and any pair of numbers is in the order of the terminations.", "The slab is bare and stoichiometric. A learned potential (PET-OMat) chose its cut and starting positions, from which r²SCAN relaxed it, with its middle held. A reconstruction may have been missed, and no other thickness was tried.", "The values leave out spin–orbit coupling."], "structure": {"origin_choice": 2, "cell": {"a": 14.577}, "sites": [["Mg", "8a", 0.125, 0.125, 0.125], ["Mg", "16c", 0, 0, 0], ["W", "16d", 0.5, 0.5, 0.5], ["Al", "48f", 0.4829, 0.125, 0.125], ["Al", "96g", 0.0588, 0.0588, 0.3235]], "relaxed_in": "r²SCAN", "starting_structure": "a calculated one from the Materials Project", "slab": {"atoms": 92, "thickness_A": 10.3, "surface_cell": {"a": 10.31, "b": 14.58, "gamma": 90.0}}}, "values": {"mean_surface_energy_J_per_m2": 1.27, "work_function_eV": [3.98, 4.75], "mean_tensile_surface_stress_averaged_over_directions_N_per_m": 1.8, "outer_atoms_move_out_from_slab_middle_A": [{"Al": {"least": -0.14, "greatest": 0.21}, "W": -0.22, "Mg": -0.23}, {"Al": 0.17}]}, "ground_state": {"method": "r²SCAN", "program": "dft", "energy_above_hull_meV_per_atom": 0, "magnetic_order": "none"}, "notes_on_the_results": {"notes": ["Another cut of this face gives 1.3 J/m², as the mean of its two sides.", "Another cut of this face gives 1.34 J/m²."]}, "run_times": {"this_property": ["The learned potential PET-OMat, first guess at the structure, which DFT may not use (46 atoms): 11 s on 4 vCPUs (Intel Xeon).", "The learned potential PET-OMat, screening and relaxations of candidate slabs, 4 runs: from 67 s (at most 112 atoms, 1 face) to 4.3 min (at most 200 atoms, 4 faces) on 16 vCPUs (AMD EPYC), summing to 9.1 min.", "r²SCAN relaxation in a fixed cell, 7 runs (92 atoms, cell with vacuum): from 34 s (16 k-points, 6 steps) to 1.8 min (12 k-points, 7 steps) on 16 vCPUs (AMD EPYC), summing to 8.8 min.", "r²SCAN single point, 10 runs: from 51 s (46 atoms, 288 k-points) to 2.3 min (92 atoms, 24 k-points, cell with vacuum) on 16 vCPUs (AMD EPYC), summing to 14 min.", "Together these used 8.6 vCPU-hours.", "These runs were for 7 cuts of its faces together."]}}